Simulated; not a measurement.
{"formula": "PdIn", "space_group": "Pm-3m", "property": "lattice thermal conductivity", "of": {"temperature_K": 600}, "method": {"name": "the phonons' Boltzmann equation with three-phonon, four-phonon and isotope scattering but none by electrons, and wave-like tunnelling between branches, on forces from r²SCAN", "program": "The DFT code, phono3py 4.13 and FourPhonon 1.3, with our own scripts for the force constants", "known_error": "In our tests near 300 K, some in PBEsol, crystals that were too anharmonic for this method or had imaginary modes came out at 0.3 to 4 times the measured value."}, "notes": ["In r²SCAN the crystal has no gap, or one of under 0.1 eV. Heat that electrons carry, which is most of a good metal's, is left out, and so is their scattering of phonons. In our test, InAs, InSb and black phosphorus, whose calculated gaps are under 0.1 eV, came within 13% of their measured conductivities. Cu, TiC and θ-TaN came within 15% of the lattice's part in published calculations that have that scattering, but W was 4 times as high. Al was about 2 to 3.5 times as high as published even without it.", "The supercells' electrons are smeared by 0.2 eV, which weakens any anomaly that comes from the Fermi surface.", "Wavevectors q are in the reciprocal axes of the conventional cell.", "The remaining notes are on the crystal's structure and ground state.", "A real form can lie above another if it is made at high pressure or temperature. DFT can also misrank two forms, as r²SCAN puts rutile above anatase, and hcp Co above bcc."], "caution": "Some of these results are doubtful; see the notes after them.", "structure": {"cell": {"a": 3.267}, "sites": [["Pd", "1a", 0, 0, 0], ["In", "1b", 0.5, 0.5, 0.5]], "relaxed_in": "r²SCAN", "starting_structure": "a calculated one from the Materials Project"}, "values": {"conductivity_W_per_m_K": null}, "ground_state": {"method": "r²SCAN", "program": "dft", "energy_above_hull_meV_per_atom": 6, "magnetic_order": "none"}, "notes_on_the_results": {"notes": ["The conductivity isn't settled at 600 K, since in displacements as large as thermal motion's the cubic forces are 37.3% of the harmonic ones, and we trust this perturbation theory only up to 30%. The fitted force constants give no imaginary phonon.", "Its phonons' widths are on average 23.4% of their frequencies, counting none as over 100%, where we trust this perturbation theory only up to 8%. Without four-phonon scattering, whose calculated rates are unsure once they are so high, the mean width would be 14.6%. The solution itself came to 0.72 W/(m K), as a mean over directions. That and the figures below may be far off, and count as no values. In our tests, crystals that were too anharmonic mostly came out at 0.4 to 0.9 times their measured conductivities, but CuI at 4 times. The force constants were fitted to the forces in 72 randomly displaced supercells, without the long-range forces of Born charges, which need a gap.", "The heat capacity is 2.36 MJ/(m³ K). In displacements as large as classical thermal motion's, the cubic forces are 37% of the harmonic ones. The strongest bonds set that figure, which says little of a loosely held atom. Over all the modes, most of which carry little heat, the phonons' widths are on average 23.4% of their frequencies, and would be 14.6% without four-phonon scattering. Four-phonon collisions make 36% of the scattering of those that carry the heat.", "Half of the heat is carried by phonons below 50 cm⁻¹, and nine tenths below 118, in a spectrum that reaches 169. Half is carried by free paths of over 1.5 nm, in modes that hold 2.8% of the heat capacity. Half is carried by phonons that are faster than 1.9 km/s, and half by those that live longer than 0.77 ps. These medians follow whichever modes still carry the heat, so more scattering can raise them.", "By frequency, in steps of 20 cm⁻¹ from zero, the shares of the heat are 17, 21, 25, 18, 6, 4 and 5%, with 4% above 140. By branch, counted from the lowest at each wavevector, they are 30, 20, 36, 7, 5 and 1%.", "These are the 8 modes with the largest shares of the heat on this mesh of 9,261 wavevectors, each with its number of equivalent wavevectors, its frequency, speed and lifetime, and their joint share: branch 3 at q = (1/21, 0, 0), ×6, 19 cm⁻¹, 3.9 km/s, 24 ps, 9.4%; branch 3 at q = (1/21, 1/21, 0), ×12, 30 cm⁻¹, 4.2 km/s, 5.4 ps, 4.1%; branch 3 at q = (2/21, 1/21, 0), ×24, 45 cm⁻¹, 3.8 km/s, 2.9 ps, 3.0%; branch 3 at q = (2/21, 1/21, 1/21), ×24, 50 cm⁻¹, 3.9 km/s, 2.0 ps, 2.0%; branch 3 at q = (2/21, 0, 0), ×6, 38 cm⁻¹, 3.6 km/s, 7.5 ps, 1.8%; branch 3 at q = (1/21, 1/21, 1/21), ×8, 37 cm⁻¹, 4.2 km/s, 3.5 ps, 1.6%; branch 1 at q = (2/21, 1/21, 0), ×24, 18 cm⁻¹, 2.2 km/s, 4.4 ps, 1.5%; branch 3 at q = (1/7, 1/21, 0), ×24, 59 cm⁻¹, 3.4 km/s, 1.6 ps, 1.2%. The modes nearest Γ also stand for the longer waves that the mesh misses, so their shares, and those of the lowest frequencies, depend on the mesh. The four-phonon rates are sampled at random, so the lifetime and share of a mode that is scattered mostly that way can be far off.", "It would be 52% higher without four-phonon scattering, the same with one isotope of each element, and the same by relaxation times, which treat every collision as resisting the flow. Tunnelling between modes gives 23% of it, or 0.17 W/(m K), which is left out of the shares of the heat above. Tunnelling isn't calculated again for any figure in grains, with one isotope or without four-phonon scattering. Our own correction for the longest sound waves, which phono3py's mesh samples poorly, gives 6% of the conductivity. In grains of 100 nm, whose walls scatter every phonon, it is 0.66 W/(m K), or 92% as much.", "At 600 K its phonons are strongly damped. Heat then also shifts their frequencies, which is left out, and can change the value by a third or more.", "A separate calculation of its harmonic spectrum, by frozen waves, found no imaginary mode at its own wavevectors.", "The remaining notes are on the crystal's structure and ground state.", "Another structure of this formula, one built by analogy with a form of PdAl, in space group P2_13, lies 6 meV per atom below the crystal."]}, "run_times": {"this_property": ["Drawing of randomly displaced supercells: 1 s on 4 vCPUs (AMD EPYC).", "r²SCAN single point, 76 runs: from 9 s (18 atoms, 72 k-points) to 2.2 min (30 atoms, 100 k-points) on 16 vCPUs, summing to 34 min.", "phono3py and FourPhonon, phonon Boltzmann transport with three-phonon scattering and randomly sampled four-phonon processes, after a fit of force constants to given forces (2 atoms, 9,261 three-phonon q-points): 3.6 min on 16 vCPUs (AMD EPYC).", "Together these used 10 vCPU-hours."]}}